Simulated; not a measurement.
{"step": "Co(CH2CHCH2)* → Co(CH2CHCH)* + H*", "face": "CoSi(100)", "about": "Part of a network of reactions for the thermal atomic layer deposition of CoSi on itself. The slab was cut from the crystal at rev-vdW-DF2's lattice (a = 4.419 Å), and is 7.5 Å thick, with its lowest 50% of atoms held and Co and Si outermost. In rev-vdW-DF2 it had the lowest surface energy, by only 1 to 3%, of 29 endings of 6 low-index faces that aren't polar, each in its smallest cell, at chemical potentials midway between those of the film's equilibria with its two neighbouring solids. In rev-vdW-DF2's tests of this slab with Cl, CO and an adatom, a finer k-mesh than the energies' moved an energy of adsorption by up to 0.008 eV (0.5%), a wider cell (where the site was the same) by 0.005 eV (0.3%), and more held layers by 0.01 eV (0.7%), where the percentages are of those energies' mean size. The clean slab has no moment in rev-vdW-DF2, but r²SCAN+rVV10 has a magnetic state that is 20 meV an atom lower, which isn't used.", "method": "Plane-wave PAW DFT in our DFT code. rev-vdW-DF2 made the structures and vibrations, from starts that learned potentials proposed, and r²SCAN+rVV10, optB88-vdW and RPBE are single points on those structures. optB88-vdW is close kin to rev-vdW-DF2, so their agreement shows little, and RPBE has no dispersion, so it binds large fragments too weakly. A star marks what is adsorbed. Each fragment is alone in its cell on a clean face, where a film that grows is crowded and rough. Energies are electronic, with no zero-point energy unless they say so. The slab is Co48Si48, with its lowest 48 atoms held, in a cell of 1.17 nm² by 25 Å, with a dipole correction. Its k-mesh is 2×2 shifted for structures and 3×3 for energies, which are extrapolated from a Gaussian smearing of 0.2 eV. Each energy had a search for lower electronic states. rev-vdW-DF2's also tested for a magnet, and the other methods have spin only where it found one. Wavenumbers are with the slab held still, so by the reduced mass the stretch of a bond to one of its atoms is too low, by up to about half where that atom is much the lighter. Reactants and products are each at their lowest found, and apart, from runs that aren't among those timed here. Atoms count as bonded within 1.22 times the sum of their covalent radii plus 0.1 Å, and hollows of different stacking aren't told apart.", "search": "The learned potential PET-MAD began 18 scans and 40 guesses with the bonds half made, and refined the lowest, which it also tried at 24 other places. Another learned potential climbed from 32 copies of the lowest tops. DFT tried 3 of the lowest paths, and a lower one may exist. Moves between sites and conformers are taken to be faster than the step. One calculator jumped between all these structures, which is the likely cause of any warning on its trajectory's energy.", "known_errors": ["Against 15 barriers of small molecules on Ru, Rh, Ir and NiAl, derived from measurements (three are those of functionals that match molecular beams, one of them RPBE), the mean absolute error was 0.41 eV (46% of the mean size) in rev-vdW-DF2, 0.50 (55%) in r²SCAN+rVV10, 0.35 (39%) in optB88-vdW and 0.16 (18%) in RPBE. On average rev-vdW-DF2 put the 7 from the gas 0.56 eV (77%) too low, the 5 splittings on the surface 0.29 eV (31%) too low and the 3 recombinations 0.28 eV (22%) too high. In rev-vdW-DF2, 29 differences between them of over 0.2 eV (0.87 on average) were 58% off, and 86% had the right sign. So rev-vdW-DF2 missed our pass mark (0.2 eV and 25%, with differences under 50% off and 85% right in sign). RPBE met it. Trends between faces are barely tested. No measured case had a halogen, a precursor or a large ligand, or was on Mo or a silicide.", "In all 26 whole reactions that were checked against tabulated enthalpies (of metal halides, carbonyls and RuO₄), all four methods put the way from the gaseous precursor to the film too far uphill, by a mean 1.6 to 1.9 eV a molecule (47% to 57% of the mean size). Their spread doesn't show this error, and how it's shared among the steps is unknown.", "A random 162 steps were searched again on PET-MAD alone, about three times as hard and from another seed. In rev-vdW-DF2 its top was over 0.1 eV lower (about 14% of a typical barrier) in 24, and that much higher in 11. Only 10 of the lower ones were converged saddles that lead to the products, and those were at most 0.5 eV lower.", "As a test of the program alone, VASP made r²SCAN+rVV10 single points on the same structures for 1099 steps of smaller fragments without spin. Its barriers differed from our DFT code's by a mean 0.004 eV (0.6% of their mean size), and by at most 0.03."], "outcome": "The top is a saddle that was converged on DFT's forces, with a negative curvature along its mode. DFT relaxations from its two sides gave the structures before and after it. Those could stop at 0.05 eV/Å, so either may be a shelf and no true minimum.", "top_above_the_reactants_eV": {"rev-vdW-DF2": 0.69, "r²SCAN+rVV10": 0.72, "optB88-vdW": 0.75, "RPBE": 0.73, "range": "0.06 eV, 8% of their mean size (0.06 eV without RPBE)"}, "reaction_energy_eV": {"rev-vdW-DF2": 0.5, "r²SCAN+rVV10": 0.53, "optB88-vdW": 0.52, "RPBE": 0.56, "range": "0.06 eV, 11% of their mean size (0.03 eV without RPBE)", "signs": "agree"}, "rates": {"about": "By transition-state theory, at kT/h over the highest in free energy of the top and the two sides, with no tunnelling, diffusion or count of equivalent paths. Where two fragments meet, a constant is per site, and is to be multiplied by both coverages. The adsorbate's atoms vibrate harmonically on a rigid slab, with imaginary modes and those under 50 cm⁻¹ raised to that, which understates the entropy of what is loosely bound.", "°C": [200, 300, 400], "forward": {"rev-vdW-DF2_zero_point_change_to_the_top_eV": -0.12, "rev-vdW-DF2_prefactor_over_the_top_at_300_°C_per_s": "3.2e+12", "log10_rate_constant_per_s": {"rev-vdW-DF2": [6.3, 7.4, 8.2], "r²SCAN+rVV10": [6.0, 7.2, 8.0], "optB88-vdW": [5.7, 6.9, 7.8], "RPBE": [5.9, 7.1, 7.9], "range": [0.6, 0.5, 0.4], "range_without_RPBE": [0.6, 0.5, 0.4]}}, "backward": {"rev-vdW-DF2_zero_point_change_to_the_top_eV": -0.02, "rev-vdW-DF2_prefactor_over_the_top_at_300_°C_per_s": "8.7e+12", "log10_rate_constant_per_s": {"rev-vdW-DF2": [11.0, 11.4, 11.7], "r²SCAN+rVV10": [11.0, 11.4, 11.6], "optB88-vdW": [10.6, 11.0, 11.4], "RPBE": [11.3, 11.6, 11.8], "range": [0.7, 0.6, 0.4], "range_without_RPBE": [0.4, 0.4, 0.3]}}}, "in_rev-vdW-DF2": {"apart": {"Co(CH2CHCH2)*": "Co to 3 Co and 2 Si; C to 1 Co", "Co(CH2CHCH)*": "Co to 3 Co and 2 Si; C to 1 Co", "H*": "H to 1 Co and 1 Si"}, "along_the_path": {"before": {"eV_against_the_top_on_the_structures_mesh": -0.53, "parting_C7–H9_Å": 1.14, "bonded": "Co to 3 Co and 2 Si; C to 1 Co"}, "top": {"eV_against_the_top_on_the_structures_mesh": 0.0, "parting_C7–H9_Å": 1.78, "bonded": "Co to 3 Co and 2 Si; C to 1 Co; H to 1 Co"}, "after": {"eV_against_the_top_on_the_structures_mesh": -0.05, "parting_C7–H9_Å": 2.13, "bonded": "Co to 3 Co and 2 Si; C to 1 Co; H to 1 Co and 1 Si"}}, "at_the_top": {"bonds_to_the_slab_Å": {"Co1–Si(s)": [2.2, 2.21], "Co1–Co(s)": [2.5, 2.6, 2.66], "C7–Co(s)": [1.95], "H9–Co(s)": [1.51]}, "own_bonds_Å": {"Co1–C2": 2.11, "C2–H3": 1.09, "C2–H4": 1.09, "Co1–C5": 2.01, "C2–C5": 1.41, "C5–H6": 1.1, "Co1–C7": 2.02, "C5–C7": 1.43, "C7–H8": 1.1}, "bader_charge_e": -0.52, "bader_charges_e": {"Co1": -0.02, "C2": -0.16, "H3": 0.03, "H4": 0.03, "C5": -0.1, "H6": 0.04, "C7": -0.3, "H8": 0.04, "H9": -0.09}, "work_function_eV": {"clean": 4.79, "with_it": 4.46}, "d_band_centre_of_the_bonded_atoms_when_clean_eV": -1.15, "moment_of_the_cell_μB": 0.6, "largest_move_of_a_slab_atom_Å": 0.27, "wavenumbers_cm-1": "593i 111 116 175 202 229 299 356 384 484 519 600 707 834 867 930 965 1038 1202 1211 1382 1457 1864 2994 3014 3019 3106", "structure_Å": "Co1 0.00 0.00 1.12; C2 0.82 -1.32 2.54; H3 1.57 -1.87 1.97; H4 0.20 -1.94 3.20; C5 1.00 0.04 2.86; H6 0.49 0.45 3.74; C7 1.57 0.97 1.94; H8 1.65 2.00 2.29; H9 3.01 0.08 1.38; Co(s) -1.47 0.20 -0.90; Si(s) 0.70 -0.80 -0.80; Si(s) 0.02 1.95 0.08; Co(s) -0.83 -2.26 -0.01; Co(s) 2.33 0.68 0.17"}}, "doubts": ["Some of these results are doubtful; see the notes after them."], "notes_on_the_results": {"doubts": ["The top has a moment, but r²SCAN+rVV10 would make the whole slab a magnet. So that method ran without spin, and its energy includes rev-vdW-DF2's change with spin, of -0.01 eV."]}, "run_times": ["a search for a fragment's poses with the learned potential PET-MAD (105 atoms): 1,038 s on 16 vCPUs (AMD EPYC).", "a search for a step's saddles with the learned potential PET-MAD (105 atoms): 574 s on 16 vCPUs (AMD EPYC).", "rev-vdW-DF2 search for a saddle and its ends in our DFT code, with the learned potential PET-MAD choosing the steps, 2 runs (105 atoms): 791 to 1,073 s each on 16 vCPUs (AMD EPYC).", "rev-vdW-DF2 relaxation of a slab in our DFT code (96 atoms): 26 s on 16 vCPUs (AMD EPYC).", "rev-vdW-DF2 single point on a slab in our DFT code, with a search for lower electronic states, 4 runs (96 to 105 atoms): 18 to 1,027 s each on 16 vCPUs (AMD EPYC).", "r²SCAN+rVV10 single point on a slab in our DFT code, with a search for lower electronic states, 2 runs (96 to 105 atoms): 173 to 201 s each on 16 vCPUs (AMD EPYC).", "optB88-vdW single point on a slab in our DFT code, with a search for lower electronic states (96 atoms): 42 s on 16 vCPUs (AMD EPYC).", "RPBE single point on a slab in our DFT code, with a search for lower electronic states (96 atoms): 36 s on 16 vCPUs (AMD EPYC).", "searches for saddles and their ends with a learned potential, and not DFT (105 atoms): 8 s on one shared H100.", "optB88-vdW single point on a slab in our DFT code, with a search for lower electronic states (105 atoms): 1,881 s on 32 vCPUs (Intel Xeon).", "RPBE single point on a slab in our DFT code, with a search for lower electronic states (105 atoms): 450 s on 32 vCPUs (AMD EPYC).", "rev-vdW-DF2 force constants of an adsorbate by finite differences in our DFT code, 2 runs (105 atoms): 497 to 748 s each on 16 vCPUs (AMD EPYC)."]}